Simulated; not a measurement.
{"formula": "Li5La5Si4N12", "space_group": "P-4b2", "property": "point defect", "of": {"defect": "Mg on La's site", "site": ["La", "2d", 0, 0.5, 0.5]}, "method": {"name": "HSE06 supercell at one k-point, with the atoms held where r²SCAN left them after a search in PBEsol, and corrected for its size", "program": "VASP 6.6.1, with our DFT code for the band gap and the permittivities, and pydefect 0.10.1 for the correction"}, "notes": ["VASP then ran HSE06 on six of the defect's structures and on the perfect cell, with the atoms held. Those are the states that were stable in r²SCAN or might become so, and the hybrid hasn't tested any other charge. The valence-band top is the perfect cell's highest level, moved by r²SCAN's step from its k-point to the true top, and the gap of 3.5 eV is HSE06's by our DFT code.", "Only the nearest neighbours are listed, so longer bonds may be left out.", "The remaining notes are on the crystal's structure and ground state.", "The gap in r²SCAN is typically 20 to 30% too narrow, by our tests."], "caution": "Some of these results are doubtful; see the notes after them.", "values": {"host_band_gap_eV": 3.54, "stable_charges": [0, -1], "further_charges_may_be_stable": true, "transition_levels": [{"charges": "0/-1", "above_valence_band_eV": 0.7, "below_conduction_band_eV": 2.84}]}, "structure": {"cell": {"a": 11.043, "c": 5.586}, "sites": [["Li", "2c", 0, 0.5, 0], ["Li", "8i", 0.1153, 0.293, 0.1443], ["La", "2d", 0, 0.5, 0.5], ["La", "8i", 0.1178, 0.8773, 0.2672], ["Si", "8i", 0.1105, 0.7323, 0.7628], ["N", "4g", 0.2128, 0.7128, 0], ["N", "4h", 0.1722, 0.6722, 0.5], ["N", "8i", 0.0301, 0.3325, 0.8051], ["N", "8i", 0.1062, 0.8909, 0.734]], "relaxed_in": "r²SCAN", "starting_structure": "a calculated one from the Materials Project"}, "ground_state": {"method": "r²SCAN", "program": "our DFT code", "energy_above_hull_meV_per_atom": 0, "magnetic_order": "none"}, "notes_on_the_results": {"notes": ["Charges from +3 to −1 were calculated, in a supercell of 104 atoms whose images lie 11.2 Å apart. There, at one mean-value k-point, away from Γ, VASP relaxed 19 defect structures with PBEsol, and then, with r²SCAN, the best at each charge that the defect held. A relaxation stops, often at its first step in the second functional, once it is predicted to gain under 4 meV more in the first or 8 meV in the second, and that gain is counted. One that runs out of steps may have up to 50 meV left. The size correction (after Kumagai and Oba) uses a static permittivity of 17.3 to 18.5 by axis. Of two sites it is on the one that is lowest at a charge of −1, by 0.16 eV in PBEsol. Its other charges were started only there, and on another site its levels may differ.", "The study in r²SCAN has these doubts. At a charge of +2 the last hole lies on the host, is repelled by the defect, and is bound by less than the valence-band top moves from r²SCAN to HSE06, so that charge isn't counted. At a charge of +1, but for the move of the valence-band top to HSE06's, holes are bound hardly more deeply than in the perfect crystal, if at all, and may lie on the host. So that charge isn't counted. Whether a charge more positive than 0 is stable isn't known, since that turns on an energy that this method can't give. The hybrid ran only on its structures, so a level beside a charge of +1 isn't settled here either.", "A charge of +2 isn't counted, since in r²SCAN the last carrier at +2 lies on the host, and is repelled by the defect.", "As the Fermi level rises through the gap, the defect's charge seems to go from +2 to 0, then −1. (+2/0) isn't settled, and came out 0.64 eV above the valence-band top and 2.89 eV below the conduction-band bottom. It takes more than one electron at once (negative U), and there the charge +1 lies 0.26 eV higher. (0/−1) lies 0.70 eV above the valence-band top and 2.84 eV below the conduction-band bottom.", "Counting from the valence-band top, the study from r²SCAN's energies, in the same gap, has (+2/+1) at 0.34 eV; (+1/0) at 0.69 eV; (0/−1) at 0.89 eV. Not all of that study's levels are settled.", "At a charge of −1, it has 4 N at 2.34 to 2.37 Å and 2 Li at 2.64 Å, where La had 6 N at 2.54 to 2.69 Å and 2 Li at 2.79 Å (of which 2 N are now 2.92 Å away). At a charge of 0, with one unpaired electron and 75% of the atoms' spin on two N, it has 5 N at 2.30 to 2.71 Å and 2 Li at 2.63 to 2.66 Å, where La had 6 N at 2.54 to 2.69 Å and 2 Li at 2.79 Å (of which 1 N is now 2.98 Å away). At a charge of +2, with one unpaired electron and 87% of the atoms' spin on two N, it has 5 N at 2.19 to 2.55 Å and 2 Li at 2.62 to 2.82 Å, where La had 6 N at 2.54 to 2.69 Å and 2 Li at 2.79 Å (of which 1 N is now 2.98 Å away), and lies 0.6 Å off the site, and one N atom has moved 1.4 Å towards the defect's site, and two N have formed a bond of 1.46 Å.", "At a charge of +2, HSE06 leaves a force of 0.9 eV/Å, net of any in the perfect cell, on an atom, so that state might gain up to some tenths of an eV by relaxing.", "Much of the conduction-band bottom lies on La, whose 4f levels r²SCAN misplaces, so the defect's levels are less sure than usual.", "HSE06 often makes so wide a gap too narrow, by a few tenths of an eV or, in the widest, by over 2 eV, so levels may lie further from one edge or both than is given, and one just inside the true gap may be missed."], "on_the_method": {"known_error": "Only two deep acceptors' levels were checked, which were 0.06 and 0.13 eV deeper than measured."}}, "run_times": {"this_property": ["Our DFT code, r²SCAN single point (52 atoms, 12 k-points): 20 s on 4 vCPUs (Intel Xeon).", "Our DFT code, HSE06 single point with band energies (52 atoms, 12 k-points, bands at 2 k-points): 3.7 min on 32 vCPUs (Intel Xeon).", "Our DFT code, r²SCAN single point with band energies (52 atoms, 32 k-points, bands at 4 k-points): 20 s on 16 vCPUs (Intel Xeon).", "Our DFT code, r²SCAN DFPT Γ-point phonons, permittivity and Born charges with their ground state (52 atoms, 24 k-points, further k-points of its own for the field's response): 1.8 min on 16 vCPUs (AMD EPYC).", "pydefect, finite-size charge corrections, 30 runs: 2 to 4 s each on 4 vCPUs, summing to 80 s.", "Its runs, timed or not, include those on the perfect crystal, and the semilocal search for the defect's structures."]}}